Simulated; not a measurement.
{"formula": "PdAu2Bi", "space_group": "Pmmn", "property": "relaxed structure and formation energy", "method": {"name": "r²SCAN", "program": "dft", "known_error": "On compounds other than oxides and halides in our tests, it missed measured formation enthalpies by 0.06 eV per atom and volumes by 1.6% on average. Its competing phases and elements may have used any of our builds. Put on one zero, their energies agreed within 0.13 meV per atom in nine of ten, but about one magnetic run in fifty ended in another state."}, "notes": ["The values with spin–orbit coupling rest on a further run, with no atom moved. All the others leave it out. In our tests on four compounds of Pb, formation energies lay 0.12 eV per atom below measured enthalpies on average without the coupling, and 0.03 below with it.", "The hull is built from a list of measured and predicted phases of these elements, in the same method. Most of those were relaxed by a learned potential and then loosely by DFT, which in a few left the potential's cell as it was.", "In our tests the cohesive energies of 22 transition metals missed by 0.4 eV per atom on average, and a compound carries its elements' errors in proportion.", "Without spin–orbit coupling, which lowers free atoms of Tl, Pb, Bi and Po, the cohesive energy is too high.", "The states at the Fermi level are averaged over about 0.1 eV.", "The formation energy is relative to fcc Pd (ferromagnetic in r²SCAN, unlike the real metal; the moments lower that metal by about 10 meV per Pd atom), fcc Au and rhombohedral Bi.", "Our list of phases has no other structure of this formula, so none was compared."], "structure": {"origin_choice": 2, "cell": {"a": 4.562, "b": 5.69, "c": 6.102}, "sites": [["Pd", "2a", 0.25, 0.25, 0.2219], ["Au", "4e", 0.25, 0.0018, 0.636], ["Bi", "2b", 0.25, 0.75, 0.0926]], "relaxed_in": "r²SCAN", "before_relaxation": {"source": "a calculated one from the Alexandria database", "space_group": "Pmmn", "origin_choice": 2, "cell": {"a": 4.737, "b": 5.907, "c": 5.734}, "sites": [["Pd", "2a", 0.25, 0.25, 0.2142], ["Au", "4e", 0.25, 0.0005, 0.6475], ["Bi", "2b", 0.25, 0.75, 0.1161]]}}, "values": {"formation_energy_eV_per_atom": -0.088, "energy_above_hull_meV_per_atom": 61, "cohesive_energy_eV_per_atom": 3.4, "band_gap_eV": 0.0, "states_at_fermi_level_per_eV_per_atom": 0.3, "unenhanced_sommerfeld_coefficient_mJ_per_K2_per_mol_of_atoms": 0.7, "density_g_per_cm3": 14.87, "volume_Å3_per_atom": 19.8, "magnetic_order": "none", "formation_energy_with_spin_orbit_eV_per_atom": -0.04, "band_gap_with_spin_orbit_eV": 0.0, "states_at_fermi_level_with_spin_orbit_per_eV_per_atom": 0.32, "dimensions_of_bonding": 3, "is_polar": false, "nearest_neighbours_Å": {"Au–Au": 2.82, "Pd–Au": 2.83, "Pd–Bi": 2.95}, "neighbours": {"Pd": "6 Au (4 at 2.83 and 2 at 2.89 Å) and 4 Bi (2 at 2.95 and 2 at 2.98 Å)", "Au": "4 Au (3 at 2.82 and 1 at 2.87 Å), 3 Pd (2 at 2.83 and 1 at 2.89 Å) and 3 Bi (1 at 3.13 and 2 at 3.15 Å)", "Bi": "4 Pd (2 at 2.95 and 2 at 2.98 Å) and 6 Au (2 at 3.13 and 4 at 3.15 Å)"}, "shortest_distances_of_other_pairs_Å": {"Bi–Bi": 3.82}, "lowest_mixture_of_other_formulas": [{"formula": "PdBi", "space_group": "P6_3/mmc", "share_of_atoms": 0.5, "formation_energy_eV_per_atom": -0.298, "structure_is_from": "the Materials Project"}, {"formula": "Au", "share_of_atoms": 0.5}], "energy_above_that_mixture_meV_per_atom": 61}, "notes_on_the_results": {"notes": ["DFT reaches this structure both by itself and after a learned potential has taken the relaxation's first steps. No distortion of lower symmetry was looked for, except any that an order of spins or orbitals brings, so the crystal may be unstable against one.", "No lower state came from starting with parallel spins."]}, "run_times": {"relaxation_and_ground_state": ["The learned potential PET-MAD, first guess at the structure, which DFT may not use (8 atoms): 13 s on 4 vCPUs (Intel Xeon).", "r²SCAN single point, 6 runs (8 atoms): from 10 s (54 k-points, spin-polarised) to 26 s (588 k-points) on 4 vCPUs (AMD EPYC), summing to 86 s.", "r²SCAN relaxation, 2 runs (8 atoms): 11 s (240 k-points, 6 steps) and 14 s (588 k-points, 5 steps) on 16 vCPUs (AMD EPYC).", "r²SCAN relaxation, 2 runs (8 atoms, 96 k-points): 13 s (3 steps) and 22 s (6 steps) on 4 vCPUs (AMD EPYC).", "r²SCAN single point with band energies (8 atoms, 280 k-points, bands at 230 k-points): 10 s on 16 vCPUs (AMD EPYC).", "r²SCAN single point with density of states (8 atoms, 128 k-points, 1,024-point k-mesh for the density of states): 21 s on 4 vCPUs (AMD EPYC).", "r²SCAN+SOC single point with density of states (8 atoms, 128 k-points, 1,024-point k-mesh for the density of states): 31 s on 16 vCPUs (AMD EPYC).", "Together these used 28 vCPU-minutes."]}}